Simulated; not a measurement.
{"formula": "Ba2LaSbO6", "space_group": "C2/m", "property": "pair of antisites", "of": {"defect": "Ba and La on each other's sites", "charge": 0}, "method": {"name": "r²SCAN supercell, relaxed in a fixed cell", "program": "dft", "known_error": "It wasn't checked against measurement; in our tests larger cells changed it by up to 0.52 eV, and may change it by more where the two atoms aren't neighbours or leave their sites."}, "notes": ["Two nearby atoms of unlike elements, from among Ba, La and Sb, were exchanged in a supercell of 60 atoms that repeats every 10.6 Å, and all atoms were relaxed in the fixed cell.", "Only the neutral defect was calculated, though in a crystal with a gap a charged one may cost less.", "The values leave out spin–orbit coupling.", "The remaining notes are on the crystal's structure and ground state.", "The gap in r²SCAN is typically 20 to 30% too narrow, by our tests."], "structure": {"cell": {"a": 10.554, "b": 6.095, "c": 6.152, "beta": 125.24}, "sites": [["Ba", "4i", 0.2481, 0, 0.7441], ["La", "2a", 0, 0, 0], ["Sb", "2d", 0, 0.5, 0.5], ["O", "4i", 0.2721, 0, 0.2139], ["O", "8j", 0.0312, 0.2689, 0.3045]], "relaxed_in": "r²SCAN", "starting_structure": "a calculated one from the Materials Project"}, "values": {"energy_to_exchange_two_nearby_atoms_eV": 1.85}, "ground_state": {"method": "r²SCAN", "program": "dft", "energy_above_hull_meV_per_atom": 0, "magnetic_order": "none"}, "notes_on_the_results": {"notes": ["The cheapest pair is Ba–La (3.74 Å), whose exchange takes 1.85 eV.", "The mean distance to the atoms that were nearest to each site goes from 2.91 to 2.72 Å with La on Ba's site (7 O, which end at 2.40 to 3.29 Å) and from 2.37 to 2.51 Å with Ba on La's site (6 O). Those atoms are each site's nearest before the swap, and needn't be so afterwards. The distances that shorten by 0.4 Å or more, to under 3.6 Å, are 2 La–O from 2.85 to 2.40 Å and 2 O–O from 3.79 to 3.30 Å.", "The crystal's gap in r²SCAN is 4.79 eV, and the swap leaves no level deep in it, and no free electrons or holes.", "One Ba lies 6.1 Å away, about as far as the supercell reaches, yet its bond to one O, which is 4.8 Å from the defect, goes from 2.85 to 2.96 Å. So the distortion may be that of the defect and its copies together, and a lone one's may differ. A learned potential (PET-OMat) gave DFT its first guesses, and found no other low minimum by pushing the atoms around this pair, leaving aside any in which it goes back. Also relaxed: Ba–La (3.75 Å), 0.02 eV higher. Further pairs were relaxed only with that potential, which puts La–Sb (4.33 Å), La–Sb (4.31 Å), Ba–Sb (3.73 Å) and 2 more higher, though it can misrank them.", "The remaining notes are on the crystal's structure and ground state.", "The crystal's relaxation began in space group P2_1/c with 20 atoms in the primitive cell, and ended within 0.03 Å of the higher symmetry of space group C2/m."]}, "run_times": {"this_property": ["The learned potential PET-OMat, relaxations of a supercell with an antisite pair (60 atoms, 7 defect positions): 55 s on 16 vCPUs (AMD EPYC).", "r²SCAN relaxation in a fixed cell, 3 runs (60 atoms, 6 k-points, 5 steps): 18 to 21 s each on 16 vCPUs (AMD EPYC), summing to 58 s.", "r²SCAN single point, 6 runs (60 atoms): from 18 s (6 k-points, spin-polarised) to 29 s (3×3×3 k-mesh) on 16 vCPUs (AMD EPYC), summing to 2.3 min.", "r²SCAN single point, 2 runs (10 atoms): 5 s (36 k-points) and 10 s (162 k-points) on 4 vCPUs (AMD EPYC).", "Together these used 68 vCPU-minutes.", "Its runs, timed or not, include those on the perfect crystal."]}}